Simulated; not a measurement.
{"material": "amorphous SiO₂/largely crystalline HfO₂ with an oxide layer of 75% P and 25% Pr", "family": "dipole layers between amorphous silica and largely crystalline hafnia", "design": {"dopant": "P", "codopant": "Pr", "share": 25}, "added_cations_1e14_per_cm2": {"P": 5.44, "Pr": 1.81}, "method": "Learned potentials made this structure. NEP89 quenched the two films, and PET-MAD relaxed them, and then, with every mass set to 25 u, melted the middle of the stack at 5000 K, held it at 3200 K for 4.5 ps, cooled it to 1400 K in 9 ps and then to 100 K, and relaxed it. r²SCAN in our DFT code at 500 eV (PAW, Γ point, dipole correction) then relaxed it for up to 12 steps, towards 0.12 eV/Å. Atoms tagged 0 stayed where the potentials put them, and those tagged 2 moved as one body. The undoped stacks' and crystalline oxides' values were calculated beforehand in our DFT code, with the same PAW files. A threshold shift is the vacuum step of a blank, which is the same stack with a layer of HfO₂, less this stack's. The learned potential is poor for open 4f shells, so it melted La in place of Pr, and only the DFT relaxation tells the two apart. There Pr is trivalent, with its 4f electrons held in the core, so their levels are left out of the gap. In trials with P alone, no chain of bonds joined the silica to the hafnia in 3 of 16 cells. The shift of such a cell is that of two separate faces with the oxide between them, and not of a bonded gate stack.", "check_against_measurements": "This method missed its check: for six elements, differences between mean shifts were 0.32 V off, where 0.25 was allowed and predicting no change gives 0.44. That supports a large change's direction, and not its size. The other quantities are unchecked. No measured shift was compared for P. No measured shift was compared for Pr.", "limits": "There is no silicon channel, gate metal or fixed charge, and the layer was put at the interface by hand. The potentials have no explicit long-range electrostatics. PET-MAD's energies favour large dipoles more than r²SCAN's do, so it probably exaggerates differences between layers. The slab's free faces can set its gap. The melt's height is fixed by an assumed volume for each oxide, which the added thickness mostly repeats.", "note": "This is one small glass. Its step scatters from glass to glass by 0.6 to 1.2 V, depending on the layer, so only the mean of many is a prediction. A state's shares are as our DFT code divides it among the atoms, and another division would give other shares.", "caution": "Some of these results are doubtful; see the notes after them.", "zero_of_the_shifts": "The blank only adds HfO₂ to HfO₂, which should shift nothing, yet its vacuum step lies 0.26 ± 0.05 V from that of the stack with no layer, for an unknown cause. So the zero of these shifts is unsure by about that much, and those from the blank were mostly more negative than the measured ones.", "threshold_shift_of_all_cells_V": {"mean": -0.481, "standard_error": 0.098, "cells": 127, "mean_from_the_stack_with_no_layer": -0.208}, "r2SCAN": {"vacuum_step_hafnia_less_silica_eV": -2.457, "slab_gap_eV": 2.99, "highest_filled_state_shares": {"Si": 0.04, "O": 0.95, "Hf": 0.0, "P": 0.0, "Pr": 0.01}, "lowest_empty_state_shares": {"Si": 0.0, "O": 0.39, "Hf": 0.61, "P": 0.0, "Pr": 0.0}, "threshold_shift_V": 1.061, "largest_force_left_eV_per_angstrom": 0.257, "dopants": {"P": {"effective_coordination_number": 3.95, "oxygen_bond_angstrom": 1.536, "share_of_its_oxygens_on_Si": 0.29, "share_of_its_oxygens_on_Hf": 0.46}, "Pr": {"effective_coordination_number": 5.12, "oxygen_bond_angstrom": 2.409, "share_of_its_oxygens_on_Si": 0.4, "share_of_its_oxygens_on_Hf": 0.1}}, "Si_O_Si_bridges": 43, "oxygens_on_one_Si": 10, "O_O_bonds": 0}, "structure_from_the_learned_potentials": {"cell_angstrom": [10.5, 10.5, 30.0], "elements": "Si O O Si O O O O O O O O O O Si O O O O Si O Si O Si O O O Si O O Si O Si Si O O O O O Si O O Si Si Si Si Si O O O O O O Si Si O O O Si Si Si Si O O O O O O Si Si O O O O Hf O O Hf Hf O O Hf O O O O O Hf Hf O O Hf Hf O O Hf O O O O O Hf O O O Hf Hf Hf O O Hf O O O Hf O O O O O O O O Hf O Hf Hf Hf Hf O O O O O O O O Hf Hf Hf Hf O O O O P O O O P O Pr O O O O O P O O O O P O Pr P P O O O", "tags": "10011111001101001000000010101101100110010001010000011001001111001111100122122122222111111222112121112121222112121222112211221121211122121222111111111111111111111111111111", "positions_angstrom": [[5.063, 5.295, 9.948], [6.033, 1.217, 6.371], [3.886, 8.082, 8.687], [3.781, 2.671, 11.259], [8.138, 10.046, 15.218], [1.85, 5.519, 11.453], [10.258, 0.841, 9.478], [10.081, 6.217, 17.098], [4.447, 2.524, 8.098], [1.002, 2.716, 5.334], [4.889, 1.523, 11.551], [8.978, 1.515, 11.609], [8.086, 0.843, 8.057], [1.798, 7.753, 9.999], [3.244, 1.565, 8.627], [6.092, 9.52, 7.903], [4.023, 6.413, 10.477], [9.304, 9.105, 8.106], [6.905, 5.936, 6.1], [1.547, 9.244, 5.938], [5.449, 5.414, 8.35], [9.769, 4.477, 8.567], [0.288, 3.91, 7.467], [2.596, 6.413, 6.061], [6.778, 0.094, 12.37], [10.462, 9.365, 5.659], [8.278, 9.861, 10.33], [6.982, 0.121, 7.073], [5.088, 5.286, 12.955], [4.502, 3.87, 10.425], [2.14, 1.703, 5.949], [0.574, 3.032, 10.959], [3.463, 8.722, 13.68], [4.805, 9.402, 8.874], [7.857, 9.764, 6.005], [9.071, 3.187, 9.328], [2.842, 7.719, 12.556], [8.753, 5.523, 7.877], [1.642, 5.239, 5.463], [8.933, 8.923, 14.308], [5.622, 3.816, 6.198], [9.032, 7.354, 6.042], [8.516, 5.862, 6.313], [8.27, 0.028, 11.804], [4.952, 2.414, 6.547], [7.813, 5.942, 14.553], [9.152, 8.893, 6.47], [4.192, 6.049, 6.042], [2.104, 0.169, 5.397], [2.278, 7.878, 5.356], [9.487, 4.816, 5.452], [2.826, 1.954, 10.117], [10.317, 4.633, 12.696], [5.515, 5.344, 6.714], [2.284, 7.912, 8.438], [5.192, 9.609, 10.437], [2.138, 6.531, 7.616], [2.01, 1.713, 7.585], [9.021, 10.4, 9.004], [2.638, 6.882, 11.14], [0.455, 4.706, 11.252], [9.842, 2.166, 10.351], [3.814, 0.082, 8.465], [1.738, 9.137, 7.542], [10.408, 5.288, 9.826], [9.046, 9.545, 12.832], [6.418, 5.621, 10.815], [0.583, 0.76, 14.48], [5.272, 10.482, 11.808], [0.465, 4.179, 5.876], [3.65, 2.209, 5.6], [4.3, 9.877, 12.964], [7.305, 10.172, 24.599], [2.057, 3.161, 24.617], [7.379, 8.561, 20.495], [2.057, 10.165, 24.605], [4.5, 6.658, 24.666], [2.169, 8.574, 20.512], [5.929, 3.161, 23.125], [9.744, 3.164, 24.663], [7.304, 3.168, 24.593], [0.684, 10.166, 23.133], [9.746, 6.668, 24.657], [3.294, 10.289, 19.765], [9.011, 5.014, 15.169], [0.855, 8.495, 18.951], [3.62, 8.805, 17.288], [4.837, 3.286, 19.27], [7.501, 4.74, 20.545], [2.057, 6.668, 24.615], [4.5, 3.156, 24.661], [0.686, 3.167, 23.142], [2.259, 4.787, 20.557], [9.274, 5.095, 19.81], [10.07, 4.915, 22.847], [4.854, 10.145, 18.307], [2.093, 8.413, 22.653], [1.019, 10.242, 21.052], [8.926, 7.594, 19.892], [3.008, 3.056, 12.603], [7.341, 8.415, 22.648], [10.42, 6.629, 19.057], [10.068, 8.417, 22.841], [6.294, 4.825, 18.974], [2.096, 4.918, 22.66], [8.599, 8.416, 24.23], [3.349, 1.408, 24.238], [7.222, 1.282, 20.501], [6.414, 6.612, 20.893], [7.343, 4.923, 22.644], [2.111, 1.401, 20.395], [4.5, 10.158, 24.663], [1.096, 4.838, 18.947], [9.746, 10.166, 24.656], [8.596, 1.416, 24.227], [7.34, 1.416, 22.641], [0.518, 1.415, 19.035], [5.724, 1.383, 19.119], [10.068, 1.419, 22.843], [4.813, 1.409, 22.842], [5.982, 8.498, 19.015], [6.143, 3.175, 21.0], [4.818, 4.912, 22.85], [3.349, 8.408, 24.239], [6.505, 5.561, 15.358], [5.14, 6.602, 19.113], [8.596, 4.915, 24.23], [10.157, 10.139, 18.47], [5.931, 10.162, 23.131], [0.882, 3.191, 20.946], [3.699, 7.428, 20.183], [3.798, 5.052, 19.312], [2.093, 1.42, 22.653], [4.817, 8.409, 22.848], [4.094, 0.817, 16.795], [7.306, 6.667, 24.609], [8.489, 2.805, 20.082], [0.687, 6.666, 23.138], [5.935, 6.662, 23.136], [3.352, 4.909, 24.243], [10.181, 3.32, 19.111], [6.162, 10.149, 21.101], [1.122, 6.649, 20.905], [3.419, 2.987, 20.751], [4.82, 3.26, 17.119], [0.956, 9.992, 15.196], [2.999, 2.351, 18.372], [8.534, 10.309, 19.936], [4.337, 7.998, 14.92], [3.62, 2.259, 16.919], [2.867, 2.75, 15.714], [1.064, 2.995, 13.789], [0.918, 10.135, 16.717], [8.761, 8.965, 17.414], [8.297, 7.494, 14.578], [6.086, 7.575, 12.46], [0.882, 4.554, 15.603], [6.236, 6.11, 12.323], [8.78, 0.841, 17.328], [10.476, 8.824, 14.838], [2.312, 9.46, 14.627], [2.63, 6.672, 16.098], [7.99, 10.143, 16.768], [7.59, 5.58, 12.968], [4.427, 4.916, 15.108], [3.772, 7.595, 16.378], [10.095, 4.911, 16.276], [4.884, 6.726, 17.06], [9.66, 3.752, 17.224], [6.513, 10.181, 17.057]]}, "structure_after_r2SCAN": {"cell_angstrom": [10.5, 10.5, 30.0], "elements": "Si O O Si O O O O O O O O O O Si O O O O Si O Si O Si O O O Si O O Si O Si Si O O O O O Si O O Si Si Si Si Si O O O O O O Si Si O O O Si Si Si Si O O O O O O Si Si O O O O Hf O O Hf Hf O O Hf O O O O O Hf Hf O O Hf Hf O O Hf O O O O O Hf O O O Hf Hf Hf O O Hf O O O Hf O O O O O O O O Hf O Hf Hf Hf Hf O O O O O O O O Hf Hf Hf Hf O O O O P O O O P O Pr O O O O O P O O O O P O Pr P P O O O", "tags": "10011111001101001000000010101101100110010001010000011001001111001111100122122122222111111222112121112121222112121222112211221121211122121222111111111111111111111111111111", "positions_angstrom": [[5.082, 5.33, 9.914], [6.033, 1.217, 6.371], [3.886, 8.082, 8.687], [3.98, 2.694, 11.219], [8.455, 10.073, 15.024], [1.701, 5.603, 11.614], [10.308, 0.841, 9.422], [10.408, 6.197, 16.679], [4.447, 2.524, 8.098], [1.002, 2.716, 5.334], [5.073, 1.552, 11.514], [9.175, 1.445, 11.64], [8.086, 0.843, 8.057], [1.748, 7.758, 9.98], [3.244, 1.565, 8.627], [6.092, 9.52, 7.903], [3.832, 6.238, 10.346], [9.304, 9.105, 8.106], [6.905, 5.936, 6.1], [1.547, 9.244, 5.938], [5.449, 5.414, 8.35], [9.769, 4.477, 8.567], [0.288, 3.91, 7.467], [2.596, 6.413, 6.061], [6.906, 0.127, 12.379], [10.462, 9.365, 5.659], [8.286, 9.902, 10.286], [6.982, 0.121, 7.073], [5.116, 5.56, 12.7], [4.78, 3.848, 10.428], [2.14, 1.703, 5.949], [0.708, 3.024, 10.867], [3.638, 8.728, 13.53], [4.805, 9.402, 8.874], [7.857, 9.764, 6.005], [9.107, 3.187, 9.371], [2.976, 7.758, 12.422], [8.753, 5.523, 7.877], [1.642, 5.239, 5.463], [9.058, 8.786, 14.167], [5.622, 3.816, 6.198], [9.032, 7.354, 6.042], [8.516, 5.862, 6.313], [8.381, -0.018, 11.779], [4.952, 2.414, 6.547], [7.847, 5.868, 14.359], [9.152, 8.893, 6.47], [4.192, 6.049, 6.042], [2.104, 0.169, 5.397], [2.278, 7.878, 5.356], [9.487, 4.816, 5.452], [2.941, 1.981, 10.15], [10.136, 4.409, 12.57], [5.515, 5.344, 6.714], [2.284, 7.912, 8.438], [5.259, 9.635, 10.409], [2.138, 6.531, 7.616], [2.01, 1.713, 7.585], [9.047, 10.418, 8.972], [2.572, 6.864, 11.103], [0.402, 4.697, 11.225], [9.933, 2.149, 10.331], [3.814, 0.082, 8.465], [1.738, 9.137, 7.542], [10.433, 5.305, 9.798], [9.134, 9.352, 12.666], [6.41, 5.954, 10.634], [0.735, 0.567, 14.093], [5.415, 10.503, 11.766], [0.465, 4.179, 5.876], [3.65, 2.209, 5.6], [4.362, 9.987, 12.886], [7.627, 10.14, 24.121], [2.379, 3.129, 24.138], [7.658, 8.52, 20.059], [2.379, 10.134, 24.126], [4.822, 6.626, 24.187], [2.506, 8.507, 20.057], [6.251, 3.13, 22.647], [10.066, 3.133, 24.184], [7.626, 3.137, 24.114], [1.006, 10.135, 22.654], [10.068, 6.636, 24.178], [3.622, 10.18, 19.444], [9.119, 5.003, 14.923], [1.193, 8.426, 18.526], [3.833, 8.546, 17.11], [5.128, 3.209, 18.76], [7.798, 4.674, 20.079], [2.379, 6.636, 24.137], [4.822, 3.124, 24.182], [1.008, 3.136, 22.663], [2.672, 4.916, 20.049], [9.529, 5.065, 19.291], [10.391, 4.884, 22.369], [5.094, 10.047, 17.931], [2.415, 8.382, 22.174], [1.279, 10.166, 20.543], [9.236, 7.571, 19.528], [3.267, 3.169, 12.596], [7.663, 8.384, 22.169], [10.697, 6.609, 18.635], [10.39, 8.386, 22.363], [6.575, 4.761, 18.525], [2.418, 4.887, 22.181], [8.921, 8.385, 23.751], [3.671, 1.377, 23.76], [7.521, 1.252, 20.022], [6.702, 6.541, 20.452], [7.665, 4.892, 22.165], [2.427, 1.414, 19.956], [4.822, 10.127, 24.185], [1.412, 4.852, 18.537], [10.068, 10.135, 24.177], [8.918, 1.384, 23.748], [7.662, 1.385, 22.163], [0.818, 1.403, 18.645], [5.996, 1.316, 18.664], [10.39, 1.388, 22.364], [5.135, 1.378, 22.363], [6.149, 8.424, 18.706], [6.437, 3.123, 20.523], [5.14, 4.881, 22.372], [3.671, 8.376, 23.76], [6.564, 5.226, 15.012], [5.412, 6.492, 18.712], [8.918, 4.884, 23.752], [10.459, 10.092, 18.267], [6.252, 10.13, 22.652], [1.212, 3.17, 20.497], [3.843, 6.987, 19.941], [4.066, 4.936, 18.589], [2.415, 1.389, 22.175], [5.138, 8.378, 22.369], [4.254, 0.588, 16.354], [7.628, 6.636, 24.131], [8.812, 2.783, 19.69], [1.009, 6.635, 22.66], [6.257, 6.631, 22.657], [3.674, 4.878, 23.765], [10.511, 3.308, 18.71], [6.449, 10.137, 20.641], [1.333, 6.632, 20.485], [3.744, 3.037, 20.273], [4.991, 3.027, 16.603], [1.078, 9.866, 14.935], [3.29, 2.131, 18.013], [8.849, 10.252, 19.672], [4.614, 8.078, 14.702], [3.788, 2.024, 16.507], [2.882, 2.524, 15.423], [1.126, 2.808, 13.482], [1.027, 10.151, 16.431], [9.012, 8.958, 17.212], [8.287, 7.447, 14.574], [6.179, 7.833, 12.362], [1.084, 4.586, 15.048], [6.295, 6.379, 12.149], [8.939, 0.852, 17.19], [10.628, 8.652, 14.637], [2.466, 9.315, 14.534], [3.13, 6.407, 15.762], [8.25, 10.137, 16.561], [7.648, 5.789, 12.727], [4.412, 4.615, 14.624], [4.172, 7.45, 16.079], [10.351, 4.905, 15.843], [5.391, 6.739, 16.709], [10.056, 3.705, 16.8], [6.758, 10.083, 16.758]]}, "notes_on_the_results": {"known_limit": "Where our DFT code holds a lanthanide's 4f shell in the core, it uses pslibrary's PAW files with an added f projector. That projector was set by agreement with VASP, so a repeat in VASP isn't wholly independent. "}, "run_times": ["melt and quench of 2 cells with the learned potential PET-MAD, 64 runs (170 atoms): 2,153 to 7,219 s each on 4 vCPUs (AMD EPYC, Intel Xeon).", "r²SCAN relaxation in our DFT code, 128 runs (170 atoms): 154 to 1,458 s each on 16 vCPUs (AMD EPYC, Intel Xeon).", "HSE06 single point in our DFT code, 4 runs (170 atoms): 589 to 889 s each on 16 vCPUs (AMD EPYC, Intel Xeon)."]}